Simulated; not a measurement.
{"formula": "SbSeS5", "space_group": "P1", "property": "Seebeck coefficient against doping and temperature", "of": {"carriers": "electrons"}, "method": {"name": "Boltzmann equation at a constant relaxation time, on r²SCAN's bands with spin–orbit coupling and without rVV10", "program": "The DFT code and BoltzTraP2 26.3.1", "known_error": "In our only tests with gaps over 1 eV in r²SCAN, on three oxides and TiCoSb, whose gaps reach 2.2 eV, it fell short of all 14 measured coefficients, typically by a third. Our checks add no k-points between the lines that a note describes, so a value can occasionally be off by several times what they show, above all where many bands cross near an edge, as in a supercell."}, "notes": ["Each mass is that of one parabolic band with as many electrons and the same conductivity or Seebeck coefficient.", "The values without an axis are for grains of all orientations side by side. In so low a symmetry the axes are the conductivity's principal ones, which are found anew at each doping and temperature.", "While one sign of carrier conducts, the coefficient depends on how the relaxation time changes with energy, and not on its length. The second set of values has scattering in proportion to the density of states, which in doped crystals missed measurements by more, nearly always falling short, and sometimes had the wrong sign.", "The highest power factor is sought among the dopings of 10¹⁷ to 10²¹ per cm³ that give the coefficient the carriers' own sign, and leave the Fermi level within 0.5 eV of the gap.", "Doping only moves the Fermi level in the static crystal's bands, which is crude at 10²¹ per cm³. Phonon drag and polarons are left out, and whether the crystal can be so doped or so heated isn't calculated.", "The remaining notes are on the crystal's structure and ground state.", "The gap in r²SCAN+rVV10 is typically 20 to 30% too narrow, by our tests."], "caution": "The crystal's structure or ground state is in some doubt; see the notes after the results.", "structure": {"cell": {"a": 6.346, "b": 7.174, "c": 9.685, "alpha": 68.86, "beta": 75.93, "gamma": 78.93}, "sites": [["Sb", "1a", 0, 0, 0], ["Sb", "1a", 0.3281, 1.0603, 0.282], ["Se", "1a", 0.1411, 0.1868, 0.5939], ["Se", "1a", 0.8353, 0.6874, 0.5492], ["S", "1a", -0.0565, -0.0406, 0.7675], ["S", "1a", 0.3806, 0.0939, -0.1107], ["S", "1a", 0.5125, 0.9137, 0.0753], ["S", "1a", 0.3535, 0.7039, 0.4556], ["S", "1a", 0.5756, 0.4494, 0.2105], ["S", "1a", 0.4749, 0.6906, 0.6359], ["S", "1a", 0.5967, 0.447, -0.0062], ["S", "1a", 0.6552, 1.1477, 0.3288], ["S", "1a", 0.9225, 0.3727, -0.0781], ["S", "1a", 0.9187, 0.4301, 0.4647]], "relaxed_in": "r²SCAN+rVV10", "starting_structure": "a calculated one from the Alexandria database"}, "values": {"net_doping_per_cm3": [1e+18, 1e+19, 1e+20, 1e+21], "seebeck_coefficient_microvolt_per_K": {"300 K": [-563, -365, -173, -22], "600 K": [-628, -430, -233, -48], "900 K": [-664, -466, -268, -76]}, "seebeck_coefficient_with_scattering_by_density_of_states_microvolt_per_K": {"300 K": [-530, -333, -149, 16], "600 K": [-598, -400, -203, -4], "900 K": [-632, -434, -235, -33]}, "seebeck_coefficient_by_axis_microvolt_per_K": {"best conducting": {"300 K": [-566, -368, -177, -30], "600 K": [-634, -436, -239, -55], "900 K": [-670, -472, -274, -80]}, "second": {"300 K": [-559, -361, -167, -4], "600 K": [-618, -419, -222, -27], "900 K": [-651, -452, -254, -57]}, "third": {"300 K": [-568, -371, -181, -47], "600 K": [-651, -453, -258, -104], "900 K": [-709, -511, -316, -145]}}, "conductivity_over_relaxation_time_1e18_per_ohm_m_s": {"300 K": [0.03, 0.29, 2.8, 18], "600 K": [0.024, 0.24, 2.3, 15], "900 K": [0.019, 0.19, 1.8, 12]}, "conductivity_over_relaxation_time_by_axis_1e18_per_ohm_m_s": {"best conducting": {"300 K": [0.047, 0.47, 4.6, 33], "600 K": [0.041, 0.4, 3.9, 27], "900 K": [0.032, 0.32, 3.1, 21]}, "second": {"300 K": [0.038, 0.38, 3.6, 19], "600 K": [0.03, 0.3, 2.8, 15], "900 K": [0.022, 0.22, 2.0, 12]}, "third": {"300 K": [0.0027, 0.027, 0.26, 2.1], "600 K": [0.0025, 0.025, 0.24, 2.0], "900 K": [0.0022, 0.022, 0.22, 1.9]}}, "undoped_seebeck_coefficient_microvolt_per_K": {"900 K": -650}, "undoped_seebeck_coefficient_with_scattering_by_density_of_states_microvolt_per_K": {"900 K": -940}, "undoped_seebeck_coefficient_by_axis_microvolt_per_K": {"best conducting": {"900 K": -886}, "second": {"900 K": -849}, "third": {"900 K": 654}}, "undoped_conductivity_over_relaxation_time_1e18_per_ohm_m_s": {"900 K": 0.00018}, "undoped_conductivity_over_relaxation_time_by_axis_1e18_per_ohm_m_s": {"best conducting": {"900 K": 0.00027}, "second": {"900 K": 0.00019}, "third": {"900 K": 7.8e-05}}, "undoped_carriers_of_each_sign_per_cm3": {"900 K": 7800000000000000.0}, "fermi_level_above_the_conduction_band_bottom_eV": {"300 K": [-0.11, -0.05, 0.02, 0.2], "600 K": [-0.27, -0.15, -0.02, 0.17], "900 K": [-0.46, -0.28, -0.09, 0.14]}, "conductivity_mass_in_electron_masses": {"300 K": [0.95, 0.96, 1.0, 1.6], "600 K": [1.2, 1.2, 1.2, 1.9], "900 K": [1.5, 1.5, 1.6, 2.4]}, "seebeck_mass_in_electron_masses": {"300 K": [1.7, 1.7, 1.6, 0.72], "600 K": [1.4, 1.4, 1.4, 0.8], "900 K": [1.3, 1.2, 1.2, 0.88]}, "highest_power_factor_over_relaxation_time_1e10_W_per_m_K2_s": {"300 K": 8.5, "600 K": 14, "900 K": 15}, "doping_at_that_power_factor_per_cm3": {"300 K": 1e+20, "600 K": 2e+20, "900 K": 3e+20}, "seebeck_coefficient_at_that_power_factor_microvolt_per_K": {"300 K": -167, "600 K": -181, "900 K": -189}, "gap_of_these_bands_eV": 1.78}, "ground_state": {"method": "r²SCAN+rVV10", "program": "dft", "energy_above_hull_meV_per_atom": 106, "magnetic_order": "none"}, "notes_on_the_results": {"notes": ["The bands have a gap of 1.78 eV, against a gap of 1.81 eV without spin–orbit coupling.", "Within 0.3 eV of their bottom, the conduction bands have minima at the zone-boundary point k = (0.5, 0.5, 0.5) (one valley) and at Γ (one valley, in one spin–orbit branch, 0.27 eV higher). Here k is in the reciprocal axes of the conventional cell. Valleys with a barrier of under 15 meV between them count as one. Where the coupling parts the spins, a valley that is named for a point may lie beside it. Where two bands cross, the interpolation can make the crossing look like a valley.", "The sums count the calculated bands' states within 1.2 eV of the band edges, with BoltzTraP2's limit on the Fermi function's argument (fd._FD_XMAX) set to 60. For the second set, our script finds the mean squared velocity at each energy in bins of 0.005 meV, on up to eight randomly shifted k-meshes.", "BoltzTraP2 interpolated the bands from 1,371 k-points that symmetry leaves distinct, and misses further points near the edges by about 1 meV. The crystal's lattice planes lie up to 8.9 Å apart, so each k-point near a band edge was put on a line of 16 across the zone, at right angles to those planes. As a check, the sums were repeated with lines of half as many, and with a Fourier series that is smoother from one line to the next, each time with other random shifts. That changes the given tables of Seebeck coefficients and conductivities by 1% or less, with a coefficient's size taken as at least 86 μV/K and at most 500.", "The undoped values hang on the gap, and the coefficient above all on the assumption that electrons and holes have the same relaxation time. At 900 K they hold only for a perfect crystal, since a real one's defects can outnumber so few carriers. At 300 and 600 K so few carriers cross the gap that they aren't given.", "The remaining notes are on the crystal's structure and ground state.", "The crystal's relaxation moved far from the starting structure."]}, "run_times": {"this_property": ["r²SCAN single point, 2 runs (14 atoms): 16 s (24 k-points) and 43 s (120 k-points) on 4 vCPUs (Intel Xeon 6975P-C).", "r²SCAN single point with band energies, 3 runs (14 atoms, 24 k-points): from 21 s (bands at 45 k-points) to 2.3 min (bands at 118 k-points) on 4 vCPUs (Intel Xeon), summing to 3.5 min.", "r²SCAN+SOC single point with band energies, 3 runs (14 atoms, 24 k-points): from 95 s (bands at 61 k-points) to 3.0 min (bands at 154 k-points) on 16 vCPUs (Intel Xeon), summing to 7.0 min.", "r²SCAN+SOC single point with band energies, 4 runs (14 atoms, 24 k-points): from 2.3 min to 18 min (both of those: bands at 235 k-points) on 16 vCPUs (Intel Xeon), summing to 28 min.", "BoltzTraP2, band interpolation and Boltzmann transport, 3 runs (14 atoms, 24 bands): from 34 s to 40 s (both of those: 1,371 irreducible k-points) on 4 vCPUs (AMD EPYC), summing to 1.9 min.", "BoltzTraP2, band interpolation and search for valleys (14 atoms, 24 bands, 439 irreducible k-points): 6 s on 4 vCPUs (AMD EPYC).", "Together these used 9.8 vCPU-hours."]}}